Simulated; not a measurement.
{"formula": "InNbO4", "space_group": "P2/c", "property": "the elastic constants, and the bulk, shear and Young's moduli", "method": {"name": "small strains, starting from the crystal as relaxed in r²SCAN+rVV10", "program": "our DFT code", "run_in": "r²SCAN+rVV10", "as_run": ["Our DFT code strained the relaxed crystal, in r²SCAN+rVV10."], "in_general": "The cell is strained slightly along each independent direction, its atoms are relaxed, and the elastic constants are read from the stresses, in the ground state's own method and magnetic order. The moduli are Hill's means for a dense polycrystal at 0 K. They say how a perfect crystal gives at first, and nothing of when it yields or breaks. Our DFT code, VASP or ABINIT gives the forces and stresses, and our own scripts fit the constants to them. Outside our DFT code they also relax the atoms, and they correct VASP's stress for its cutoff."}, "notes": ["Our DFT code strained the relaxed crystal, in r²SCAN+rVV10."], "structure": {"cell": {"a": 4.849, "b": 5.775, "c": 5.14, "beta": 91.01}, "sites": [["In", "2e", 0, 0.1821, 0.25], ["Nb", "2f", 0.5, 0.6792, 0.25], ["O", "4g", 0.2406, 0.1171, 0.5978], ["O", "4g", 0.2841, 0.3985, 0.0609]], "relaxed_in": "r²SCAN+rVV10", "starting_structure": "a measured one from the Crystallography Open Database"}, "values": {"bulk_modulus_in_GPa": 185, "shear_modulus_in_GPa": 69, "Young's_modulus_in_GPa": 184}, "notes_on_the_results": {"notes": ["Elastic constants in GPa (atoms relaxed under strains of about 1%, x along a and y in the plane of a and b): C₁₁ = 274, C₁₂ = 157, C₁₃ = 158, C₂₂ = 251, C₂₃ = 112, C₃₃ = 297, C₄₄ = 69.6, C₅₅ = 93.7, C₆₆ = 64.1, C₁₅ = 0.0, C₂₅ = −11.1, C₃₅ = 19.6, C₄₆ = −16.0.", "A polycrystal, by Hill's mean: bulk modulus 185 GPa, shear modulus 68.9 GPa, Young's modulus 184 GPa, Poisson's ratio 0.33."]}, "run_times": {"this_calculation": ["Our DFT code, r²SCAN+rVV10 relaxation in a fixed cell for the elastic constants, 9 runs (12 atoms, 128 k-points): from 6 s (4 steps) to 15 s (6 steps) on 16 vCPUs (AMD EPYC), summing to 87 s."]}}